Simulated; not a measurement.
{"formula": "Ca4AsPO", "space_group": "I4mm", "property": "relaxed structure and formation energy", "method": {"name": "r²SCAN", "program": "dft", "known_error": "On compounds other than oxides and halides in our tests, it missed measured formation enthalpies by 0.06 eV per atom and volumes by 1.6% on average. Its competing phases and elements may have used any of our builds. Put on one zero, their energies agreed within 0.13 meV per atom in nine of ten, but about one magnetic run in fifty ended in another state."}, "notes": ["A learned potential took the relaxation's first steps, and DFT finished it. No distortion of lower symmetry was looked for, except any that an order of spins or orbitals brings, so the crystal may be unstable against one.", "The hull is built from a list of measured and predicted phases of these elements, in the same method. Most of those were relaxed by a learned potential and then loosely by DFT, which in a few left the potential's cell as it was.", "A label such as Ca1 counts that element's sites, in the structure's order.", "Our list of phases has no other structure of this formula, so none was compared.", "The gap in r²SCAN is typically 20 to 30% too narrow, by our tests."], "structure": {"cell": {"a": 4.508, "c": 15.245}, "sites": [["Ca", "2a", 0, 0, 0], ["Ca", "2a", 0, 0, 0.3455], ["Ca", "4b", 0, 0.5, 0.1679], ["As", "2a", 0, 0, 0.8071], ["P", "2a", 0, 0, 0.5342], ["O", "2a", 0, 0, 0.164]], "relaxed_in": "r²SCAN", "before_relaxation": {"source": "a calculated one from the Alexandria database", "space_group": "I4mm", "cell": {"a": 4.536, "c": 15.355}, "sites": [["Ca", "2a", 0, 0, 0], ["Ca", "2a", 0, 0, 0.3475], ["Ca", "4b", 0, 0.5, 0.1678], ["As", "2a", 0, 0, 0.8074], ["P", "2a", 0, 0, 0.5343], ["O", "2a", 0, 0, 0.162]]}}, "values": {"formation_energy_eV_per_atom": -1.929, "energy_above_hull_meV_per_atom": 1, "cohesive_energy_eV_per_atom": 4.42, "band_gap_eV": 1.63, "gap_is_direct": false, "least_direct_gap_eV": 1.84, "density_g_per_cm3": 3.02, "volume_Å3_per_atom": 22.13, "magnetic_order": "none", "dimensions_of_bonding": 3, "is_polar": true, "nearest_neighbours_Å": {"Ca–O": 2.26, "Ca–P": 2.88, "Ca–As": 2.94}, "neighbours": {"Ca1": "1 O at 2.50 Å, 1 As at 2.94 Å and 4 P at 3.23 Å [CaOAsP₄ octahedron, angles 81 to 99°]", "Ca2": "1 O at 2.77 Å, 1 P at 2.88 Å (O–Ca–P 180°) and 4 As at 3.24 Å [CaOPAs₄ octahedron, angles 80 to 100°]", "Ca3": "2 O at 2.26 Å (177° apart), 2 P at 3.04 Å and 2 As at 3.10 Å [CaO₂P₂As₂ octahedron, angles 85 to 96°]", "As": "9 Ca (1 at 2.94, 4 at 3.10 and 4 at 3.24 Å)", "P": "9 Ca (1 at 2.88, 4 at 3.04 and 4 at 3.23 Å)", "O": "6 Ca (4 at 2.26, 1 at 2.50 and 1 at 2.77 Å)"}, "shortest_distances_of_other_pairs_Å": {"Ca–Ca": 3.19}, "lowest_mixture_of_other_formulas": [{"formula": "Ca4As2O", "space_group": "I4/mmm", "share_of_atoms": 0.5, "formation_energy_eV_per_atom": -1.953, "structure_is_from": "the Materials Project"}, {"formula": "Ca4P2O", "space_group": "I4/mmm", "share_of_atoms": 0.5, "formation_energy_eV_per_atom": -1.907, "structure_is_from": "the Materials Project"}], "energy_above_that_mixture_meV_per_atom": 1}, "notes_on_the_results": {"notes": ["Through its 1 As, 4 P and 1 O, Ca1 shares faces with 4 Ca, edges with 8 Ca, and corners with 17 Ca (Ca–O/As/P–Ca 129 to 180°). Through its 4 As, 1 P and 1 O, Ca2 shares faces with 4 Ca, edges with 8 Ca, and corners with 17 Ca (Ca–O/P/As–Ca 129 to 180°). Through its 2 As, 2 P and 2 O, Ca3 shares faces with 8 Ca, edges with 2 Ca, and corners with 14 Ca (Ca–O/P/As–Ca 129 to 177°).", "The formation energy is relative to fcc Ca, black As (not its usual form), black P (measured enthalpies usually start from red P or else from white P, which lies higher) and O₂ molecules.", "No moments survive from a start with parallel spins.", "The band gap is indirect, from Γ to the zone-boundary point k = (0, 0, 1). The least direct gap lies at the zone-boundary point k = (0, 0, 1). Here k is in the reciprocal axes of the conventional cell."]}, "run_times": {"relaxation_and_ground_state": ["The learned potential PET-MAD, first guess at the structure, which DFT may not use (7 atoms): 12 s on 4 vCPUs (Intel Xeon).", "r²SCAN single point, 2 runs (7 atoms): 8 s (243 k-points) and 9 s (75 k-points, spin-polarised) on 4 vCPUs (AMD EPYC).", "r²SCAN relaxation (7 atoms, 75 k-points, 5 steps): 10 s on 4 vCPUs (AMD EPYC).", "r²SCAN single point with band energies, 6 runs (7 atoms, 75 k-points): from 6 s (bands at 6 k-points) to 12 s (bands at 55 k-points) on 4 vCPUs (AMD EPYC), summing to 45 s.", "Together these used 5.6 vCPU-minutes."]}}